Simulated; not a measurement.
{"formula": "PuCl4", "space_group": "Cmmm", "property": "relaxed structure and formation energy", "method": {"name": "r²SCAN+rVV10", "program": "dft", "known_error": "On compounds of Pa to Cm in our tests, with or without rVV10, it missed over 50 measured formation enthalpies by 0.07 to 0.08 eV per atom and 147 volumes by 2.2% on average."}, "notes": ["The values with spin–orbit coupling rest on a further run, with no atom moved and the spins started along c. All the others leave it out. With Pa to Cm we haven't tested the coupling's effect on the formation energy against measurement, and it can differ much between functionals and between programs.", "The hull is built from a list of measured and predicted phases of these elements, in the same method. Most of those were relaxed by a learned potential and then loosely by DFT, which in a few left the potential's cell as it was.", "In our tests the cohesive energies of Th to Cm missed by up to 1 eV per atom.", "The density takes Pu's mass number as 244.", "A label such as Cl1 counts that element's sites, in the structure's order.", "A partly filled 5f shell has several states in r²SCAN, and a calculation can end in one that is up to 0.1 eV per atom above the lowest, with another gap and another ranking of the magnetic orders.", "The moments on plutonium are the spins alone, without the orbital moment, which opposes the spin and is usually as large or larger. The real moments on plutonium, and their order, may be quite different, or they may vanish.", "Plutonium has no stable isotope, so this crystal is radioactive.", "r²SCAN+rVV10 can choose the wrong magnetic order, or give one to a crystal that really has none."], "caution": "Some of these results are doubtful; see the notes after them.", "structure": {"cell": {"a": 8.68, "b": 7.87, "c": 4.172}, "sites": [["Pu", "2a", 0, 0, 0], ["Cl", "4g", 0.2877, 0, 0], ["Cl", "4j", 0, 0.2142, 0.5]], "relaxed_in": "r²SCAN+rVV10", "before_relaxation": {"source": "a calculated one from the Open Quantum Materials Database", "space_group": "Cmmm", "cell": {"a": 8.562, "b": 8.968, "c": 4.072}, "sites": [["Pu", "2a", 0, 0, 0], ["Cl", "4g", 0.2901, 0, 0], ["Cl", "4j", 0, 0.1951, 0.5]]}}, "values": {"formation_energy_eV_per_atom": -2.086, "energy_above_hull_meV_per_atom": 65, "cohesive_energy_eV_per_atom": 3.88, "band_gap_eV": 1.03, "gap_is_direct": false, "least_direct_gap_eV": 1.21, "density_g_per_cm3": 4.5, "volume_Å3_per_atom": 28.5, "magnetic_order": "ferromagnetic", "kind_of_order_is_decided_in_this_method": false, "net_moment_μB_per_formula_unit": 4.0, "formation_energy_with_spin_orbit_eV_per_atom": -2.109, "band_gap_with_spin_orbit_eV": 0.97, "dimensions_of_bonding": 1, "is_polar": false, "nearest_neighbours_Å": {"Pu–Cl": 2.5}, "neighbours": {"Pu": "6 Cl (2 at 2.50 and 4 at 2.68 Å) [PuCl₆ octahedron, angles 78 to 102°]", "Cl1": "1 Pu at 2.50 Å", "Cl2": "2 Pu at 2.68 Å (102° apart)"}, "lowest_mixture_of_other_formulas": [{"formula": "PuCl3", "space_group": "P6_3/m", "share_of_atoms": 0.8, "formation_energy_eV_per_atom": -2.514, "structure_is_from": "the Materials Project"}, {"formula": "Cl2", "space_group": "Cmce", "share_of_atoms": 0.2, "formation_energy_eV_per_atom": -0.207, "structure_is_from": "the Materials Project"}], "energy_above_that_mixture_meV_per_atom": -33}, "notes_on_the_results": {"notes": ["DFT reaches this structure both by itself and after a learned potential has taken the relaxation's first steps. No distortion of lower symmetry was looked for, except any that an order of spins or orbitals brings, so the crystal may be unstable against one.", "Through its 6 Cl, Pu shares edges with 2 Pu.", "The strongest bonds, judged by their lengths, form chains, and the shortest contact between those is Cl–Cl at 3.58 Å.", "The formation energy is relative to distorted δ-Pu (not its usual form, antiferromagnetic in r²SCAN+rVV10, unlike the real metal) and Cl₂ molecules.", "The crystal lies 65 meV per atom above another structure of this formula, one built by analogy with a form of ThCl₄, in space group C2/c. That structure has a formation energy of −2.151 eV per atom and 24.7 Å³ per atom, and is listed with 10 atoms in its primitive cell. On its own mesh of k-points, that structure's gap is 0.9 eV in r²SCAN+rVV10 (a full calculation may find another magnetic order, and a gap that differs by about 1 eV).", "The magnetic order is undecided, since the lowest states are too close to rank with confidence.", "The gap depends on the order: in r²SCAN+rVV10 and on the same k-points, another state, with opposed spins and no net moment, has a gap that is 0.13 eV wider.", "The band gap is indirect, from Γ to the zone-boundary point k = (0.5, 0.5, 0.5). Both edges of the gap belong to the majority spin. The least direct gap within one spin lies at the zone-boundary point k = (0, 0, 0.5). r²SCAN puts the filled 5f levels of plutonium too high and the empty ones too low, so the real gap may be much wider than r²SCAN's, as it was by 1.5 to 2 eV in our tests of three dioxides. Here k is in the reciprocal axes of the conventional cell."]}, "run_times": {"relaxation_and_ground_state": ["The learned potential PET-OMat, first guess at the structure, which DFT may not use (5 atoms): 12 s on 4 vCPUs (Intel Xeon).", "r²SCAN+rVV10 single point, 14 runs (spin-polarised): from 10 s (10 atoms, 32 k-points, light settings) to 61 s (20 atoms, 16 k-points, light settings) on 4 vCPUs, summing to 9.3 min.", "r²SCAN+rVV10 single point (10 atoms, 100 k-points, spin-polarised, light settings): 9 s on 16 vCPUs (Intel Xeon).", "r²SCAN+rVV10 relaxation, 4 runs (5 atoms, spin-polarised): from 38 s (48 k-points, 2 steps) to 5.1 min (54 k-points, 15 steps) on 4 vCPUs (Intel Xeon), summing to 9.0 min.", "r²SCAN+rVV10 relaxation, 4 runs (spin-polarised): from 38 s (5 atoms, 512 k-points, 2 steps) to 2.7 min (20 atoms, 128 k-points, 4 steps) on 16 vCPUs (Intel Xeon), summing to 5.0 min.", "r²SCAN+rVV10 single point with band energies, 2 runs (5 atoms, 512 k-points, spin-polarised): 20 s (bands at 31 k-points) and 36 s (bands at 91 k-points) on 16 vCPUs (Intel Xeon).", "r²SCAN+rVV10 single point with band energies (5 atoms, 48 k-points, bands at 14 k-points, spin-polarised): 35 s on 4 vCPUs (Intel Xeon).", "r²SCAN+rVV10+SOC single point with band energies (5 atoms, 48 k-points, bands at 14 k-points): 2.2 min on 4 vCPUs (Intel Xeon).", "Together these used 3.1 vCPU-hours."]}}